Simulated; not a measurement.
{"formula": "BaTa2O3(AsO4)2", "space_group": "R-3m", "property": "Seebeck coefficient against doping and temperature", "of": {"carriers": "holes"}, "method": {"name": "Boltzmann equation at a constant relaxation time, on HSE06's bands with spin–orbit coupling, as our own script fitted them to its levels and r²SCAN's", "program": "The DFT code and BoltzTraP2 26.3.1", "known_error": "In our only tests with gaps over 1 eV in r²SCAN, on three oxides and TiCoSb, whose gaps reach 2.2 eV, it fell short of all 14 measured coefficients, typically by a third. Our checks add no k-points between the lines that a note describes, so a value can occasionally be off by several times what they show, above all where many bands cross near an edge, as in a supercell."}, "notes": ["Each mass is that of one parabolic band with as many holes and the same conductivity or Seebeck coefficient.", "The values without an axis are for grains of all orientations side by side.", "While one sign of carrier conducts, the coefficient depends on how the relaxation time changes with energy, and not on its length. The second set of values has scattering in proportion to the density of states, which in doped crystals missed measurements by more, nearly always falling short, and sometimes had the wrong sign.", "Doping only moves the Fermi level in the static crystal's bands, which is crude at 10²¹ per cm³. Phonon drag and polarons are left out, and whether the crystal can be so doped or so heated isn't calculated.", "The remaining notes are on the crystal's structure and ground state.", "In a wide-gap oxide of Ti, V, Nb, Ta, Mo or W, the gap in r²SCAN is typically 0 to 15% below the measured edge of absorption, by our tests."], "caution": "Some of these results are doubtful; see the notes after them.", "structure": {"cell": {"a": 5.456, "c": 28.942}, "sites": [["Ba", "3a", 0, 0, 0], ["Ta", "6c", 0, 0, 0.1305], ["As", "6c", 0, 0, 0.398], ["O", "6c", 0, 0, 0.341], ["O", "9d", 0.5, 0, 0.5], ["O", "18h", 0.1648, 0.8352, 0.0845]], "relaxed_in": "r²SCAN", "starting_structure": "a calculated one, made by putting other elements into a structure from the Materials Project or the Crystallography Open Database and relaxing it with the learned potential PET-OMat"}, "values": {"net_doping_per_cm3": [1e+18, 1e+19, 1e+20, 1e+21], "seebeck_coefficient_microvolt_per_K": {"300 K": [746, 548, 350, 153], "600 K": [801, 603, 404, 206], "900 K": [837, 638, 440, 242]}, "seebeck_coefficient_with_scattering_by_density_of_states_microvolt_per_K": {"300 K": [664, 466, 276, 119], "600 K": [780, 582, 385, 198], "900 K": [830, 632, 434, 240]}, "seebeck_coefficient_by_axis_microvolt_per_K": {"a": {"300 K": [744, 545, 347, 150], "600 K": [802, 603, 405, 208], "900 K": [841, 643, 445, 248]}, "c": {"300 K": [751, 552, 355, 159], "600 K": [800, 602, 403, 204], "900 K": [828, 630, 432, 232]}}, "conductivity_over_relaxation_time_1e18_per_ohm_m_s": {"300 K": [0.01, 0.1, 1.0, 9.1], "600 K": [0.0068, 0.068, 0.68, 6.2], "900 K": [0.0053, 0.053, 0.53, 5.0]}, "conductivity_over_relaxation_time_by_axis_1e18_per_ohm_m_s": {"a": {"300 K": [0.01, 0.1, 1.0, 8.9], "600 K": [0.0066, 0.066, 0.65, 6.0], "900 K": [0.0052, 0.052, 0.52, 4.9]}, "c": {"300 K": [0.011, 0.11, 1.1, 9.6], "600 K": [0.0073, 0.072, 0.72, 6.6], "900 K": [0.0055, 0.055, 0.55, 5.2]}}, "fermi_level_below_the_valence_band_top_eV": {"300 K": [-0.15, -0.09, -0.03, 0.04], "600 K": [-0.38, -0.26, -0.14, -0.01], "900 K": [-0.61, -0.43, -0.25, -0.07]}, "conductivity_mass_in_electron_masses": {"300 K": [2.7, 2.7, 2.8, 3.1], "600 K": [4.1, 4.1, 4.2, 4.5], "900 K": [5.3, 5.3, 5.3, 5.6]}, "seebeck_mass_in_electron_masses": {"300 K": [7.1, 7.1, 7.0, 6.3], "600 K": [5.4, 5.4, 5.4, 5.1], "900 K": [4.8, 4.8, 4.7, 4.6]}, "highest_power_factor_over_relaxation_time_1e10_W_per_m_K2_s": {"300 K": 22, "600 K": 26, "900 K": 29}, "doping_at_that_power_factor_per_cm3": {"300 K": 7e+20, "600 K": 1e+21, "900 K": 1e+21}, "seebeck_coefficient_at_that_power_factor_microvolt_per_K": {"300 K": 186, "600 K": 206, "900 K": 242}, "gap_of_these_bands_eV": 4.34}, "ground_state": {"method": "r²SCAN", "program": "dft", "energy_above_hull_meV_per_atom": 13, "magnetic_order": "none"}, "notes_on_the_results": {"notes": ["The bands are r²SCAN's, corrected by a fit to HSE06's own levels at 35 k-points. Near the edges the fit misses a point that is left out of it by about 5 meV, on average.", "The bands have a gap of 4.34 eV, against a gap of 3.24 eV in r²SCAN with spin–orbit coupling.", "Within 0.3 eV of their top, the valence bands have maxima at Γ (one valley), at Γ (one valley, 0.03 eV lower), at Γ (one valley, 0.10 eV lower) and at the zone-boundary point k = (0, 0, 1.5) (one valley, 0.26 eV lower). Here k is in the reciprocal axes of the conventional cell. Valleys with a barrier of under 15 meV between them count as one. Where two bands cross, the interpolation can make the crossing look like a valley.", "The sums count the calculated bands' states within 1.2 eV of the band edges, with BoltzTraP2's limit on the Fermi function's argument (fd._FD_XMAX) set to 60. For the second set, our script finds the mean squared velocity at each energy in bins of 0.005 meV, on up to eight randomly shifted k-meshes.", "BoltzTraP2 interpolated the bands from 246 k-points that symmetry leaves distinct, and misses further points near the edges by about 1 meV. The crystal's lattice planes lie up to 9.6 Å apart, so each k-point near a band edge was put on a line of 16 across the zone, at right angles to those planes. As a check, the sums were repeated with lines of half as many, and with a Fourier series that is smoother from one line to the next, each time with other random shifts. That changes the given tables of Seebeck coefficients and conductivities by 2% or less, with a coefficient's size taken as at least 86 μV/K and at most 500.", "The highest power factor is sought among the dopings of 10¹⁷ to 10²¹ per cm³ that give the coefficient the carriers' own sign, and leave the Fermi level within 0.5 eV of the gap. At 600 and 900 K it is still rising at one of those limits.", "The remaining notes are on the crystal's structure and ground state.", "The crystal lies 13 meV per atom above another structure of this formula, one from our own calculations in space group R-3c."]}, "run_times": {"this_property": ["r²SCAN+SOC single point with band energies, 4 runs (16 atoms, 49 k-points): from 9 s (bands at 5 k-points) to 19 s (bands at 28 k-points) on 16 vCPUs (AMD EPYC), summing to 62 s.", "Gaussian-process model of a hybrid's correction to the bands, 3 runs: 1 to 2 s each on 4 vCPUs (AMD EPYC), summing to 5 s.", "HSE06+SOC single point with band energies, 3 runs (16 atoms, 25 k-points, light settings): from 1.9 min to 2.2 min (both of those: bands at 9 k-points) on 16 vCPUs (AMD EPYC), summing to 6.1 min.", "r²SCAN+SOC single point with band energies, 2 runs (16 atoms, 49 k-points): 32 s (bands at 93 k-points) and 36 s (bands at 94 k-points) on 16 vCPUs (Intel Xeon).", "BoltzTraP2, band interpolation and Boltzmann transport, 3 runs (16 atoms, 14 bands): from 23 s (126 irreducible k-points) to 33 s (246 irreducible k-points) on 4 vCPUs (AMD EPYC), summing to 80 s.", "BoltzTraP2, band interpolation and search for valleys (16 atoms, 14 bands, 65 irreducible k-points): 3 s on 4 vCPUs (AMD EPYC).", "Together these used 2.3 vCPU-hours."]}}